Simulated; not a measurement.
{"formula": "La3Ni7Ru2", "space_group": "R-3m", "property": "electric field gradients and quadrupole couplings", "method": {"name": "r²SCAN", "program": "our DFT code", "known_error": "In our tests on 74 crystals, 83 quadrupole couplings of various elements lay typically 10% from the measured ones, and within 25% four times in five, though small ones can be far off."}, "notes": ["The gradients are for atoms at rest. Vzz is the tensor's principal value of largest size. A coupling is the size of eQVzz/h, for the isotope's tabulated quadrupole moment Q (Stone, IAEA, INDC(NDS)-0833, 2021). A site's number counts its element's sites in the structure's order."], "caution": "Some of these results are doubtful; see the notes after them.", "structure": {"cell": {"a": 5.036, "c": 25.51}, "sites": [["La", "3a", 0, 0, 0], ["La", "6c", 0, 0, 0.1375], ["Ni", "3b", 0, 0, 0.5], ["Ni", "18h", 0.166, 0.834, 0.4153], ["Ru", "6c", 0, 0, 0.3319]], "relaxed_in": "r²SCAN", "starting_structure": "a calculated one from the Alexandria database"}, "values": {"sites": {"La1": {"Vzz_1e21_V_per_m2": -1.03, "asymmetry": 0.0, "Vzz_axis": "along c", "isotope": "139La", "quadrupole_coupling_size_MHz": 5.11, "highest_NQR_line_MHz": 1.1}, "La2": {"Vzz_1e21_V_per_m2": -0.96, "asymmetry": 0.0, "Vzz_axis": "along c", "isotope": "139La", "quadrupole_coupling_size_MHz": 4.76, "highest_NQR_line_MHz": 1.02}, "Ni1": {"Vzz_1e21_V_per_m2": -5.04, "asymmetry": 0.0, "isotope": "61Ni", "quadrupole_coupling_size_MHz": 19.7, "highest_NQR_line_MHz": 9.86}, "Ni2": {"Vzz_1e21_V_per_m2": -2.3, "asymmetry": 0.82, "isotope": "61Ni", "quadrupole_coupling_size_MHz": 8.99, "highest_NQR_line_MHz": 4.97}, "Ru": {"Vzz_1e21_V_per_m2": -2.43, "asymmetry": 0.0, "isotope": "101Ru", "quadrupole_coupling_size_MHz": 27.0, "highest_NQR_line_MHz": 8.11}}}, "ground_state": {"method": "r²SCAN", "program": "our DFT code", "energy_above_hull_meV_per_atom": 46, "magnetic_order": "none"}, "notes_on_the_results": {"notes": ["The gradient at Ni1 and Ni2 is less sure than the known error says. In our repeats of gradients over 0.3 × 10²¹ V/m² that passed our other checks, our DFT code's and VASP's sizes differed by over a quarter at 17 of 48 sites of Ni and 12 of 44 of Ir, against 4% of all others.", "At Ni1, Ni2 and Ru, a coarser mesh of k-points may change the gradient by up to a quarter, or by 0.04 × 10²¹ V/m² where it is small.", "Where the asymmetry is near 1, Vzz's sign and axis say little."]}, "run_times": {"this_property": ["Our DFT code, r²SCAN single point with electric field gradients (12 atoms, 1,323 k-points): 26 s on 16 vCPUs (Intel Xeon).", "Our DFT code, r²SCAN single point with electric field gradients (12 atoms, 500 k-points): 61 s on 4 vCPUs (Intel Xeon).", "Together these used 11 vCPU-minutes."]}}